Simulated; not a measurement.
{"formula": "NaBaP3O9", "space_group": "P2_12_12_1", "property": "the band gap in LAK, TASK, mTASK or HLE17, semilocal stand-ins for a hybrid", "method": {"name": "a meta-GGA made for gaps, starting from the crystal as relaxed in r²SCAN", "program": "VASP 6.6.1", "settings": {"functional": "mTASK"}, "run_in": "mTASK", "in_general": "Each meta-GGA is self-consistent on the ground state's structure and magnetic order, without spin–orbit coupling. Against measured gaps, our mean signed errors for s–p semiconductors and for insulators over 4.5 eV were: TASK +0.1 and −0.5 eV, mTASK +0.4 and +0.5, LAK −0.2 and −2.4, HLE17 −0.3 and −1.7, and r²SCAN −0.6 and −2.5. All were low for oxides with empty d shells, and TASK averaged −0.7 in oxides and fluorides. VASP gives the levels, and our own scripts find the band edges. Any check in GPAW calls Libxc through a wrapper of our own for LAK and HLE17, and makes some of its PAW files afresh."}, "values": {"band_gap_in_mTASK_in_eV": 8.93, "excess_of_the_least_direct_gap_over_the_band_gap_in_mTASK_in_eV": 0}, "structure": {"cell": {"a": 5.773, "b": 11.09, "c": 12.32}, "sites": [["Na", "4a", 0.102, 0.0245, 0.3647], ["Ba", "4a", 0.0965, 0.3925, 0.4176], ["P", "4a", 0.09, 0.2996, 0.6854], ["P", "4a", 0.1022, 0.6512, 0.6438], ["P", "4a", 0.115, 0.9121, 0.6292], ["O", "4a", 0.0106, 0.0611, 0.9275], ["O", "4a", 0.0218, 0.999, 0.5481], ["O", "4a", 0.0846, 0.1805, 0.7593], ["O", "4a", 0.0816, 0.4028, 0.7766], ["O", "4a", 0.1062, 0.7785, 0.58], ["O", "4a", 0.1224, 0.8038, 0.8846], ["O", "4a", 0.1576, 0.062, 0.1807], ["O", "4a", 0.169, 0.3741, 0.1943], ["O", "4a", 0.1845, 0.6931, 0.1271]], "relaxed_in": "r²SCAN", "starting_structure": "a measured one from the Crystallography Open Database"}, "notes_on_the_results": {"notes": ["Band gap in mTASK, by VASP, on the structure that r²SCAN gave: 8.93 eV, direct, at Γ.", "Band gap in r²SCAN itself, by our DFT code in the ground state: 6.32 eV, direct, at Γ."]}, "run_times": {"this_calculation": ["VASP, mTASK ground state and band-edge search (56 atoms, 12 k-points): 61 min on 16 vCPUs (AMD EPYC)."]}}